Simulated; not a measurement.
{"formula": "NH4NaSO4·2H2O", "space_group": "P2_12_12_1", "property": "surface energy and band edges", "of": {"face": "(1 0 0)", "termination": "O (out of NaO), with half a plane of H at 0.46 Å, Na (out of NaO) at 0.96 Å, O at 1.13 Å, NH3SO at 1.28 Å, H2O3 at 1.59 Å, 2 H at 1.90 Å, 2 H at 2.10 Å, H2O3 at 2.41 Å, NH3SO at 2.72 Å, O at 2.88 Å, NaO at 3.07 Å, 2 H at 3.55 Å, NaO at 4.03 Å and O at 4.22 Å beneath it as cut"}, "method": {"name": "r²SCAN+rVV10 on a slab, with HSE06 for the band edges that are marked so", "program": "dft", "known_error": "In our tests on ten faces, ionisation energies were on average 0.4 eV off in HSE06 and 0.8 in r²SCAN, and up to 1.1 and 1.7 too low (MgO), and seven faces' affinities 0.3 and 0.4 eV off on average, and up to 0.9 and 1.2; the surface energy is untested."}, "notes": ["The band edges are the crystal's own, and leave out the face's states in the gap.", "Layers, chains or molecules can stay where the learned potential left them, with forces under the limit, so the outer atoms' moves are unsure.", "The cut isn't flat, but goes round some atoms.", "The cut breaks 5.9 Na–O (2.32 to 2.43 Å) bonds per nm², besides 7.9 H···O (1.76 to 1.86 Å) hydrogen bonds, for the two new faces together.", "The slab is bare and stoichiometric. A learned potential (PET-OMat) chose its cut and starting positions, from which r²SCAN+rVV10 relaxed it, with its middle held. A reconstruction may have been missed.", "The remaining notes are on the crystal's structure and ground state.", "The gap in r²SCAN+rVV10 is typically 20 to 30% too narrow, by our tests."], "caution": "Some of these results are doubtful; see the notes after them.", "values": {"surface_energy_J_per_m2": 0.41, "ionisation_energy_eV": 6.86, "electron_affinity_eV": 1.16, "ionisation_energy_hse06_eV": 7.73, "electron_affinity_hse06_eV": 0.7, "gap_at_face_eV": 4.95, "filled_surface_states_above_valence_top_eV": 0.76, "tensile_surface_stress_averaged_over_directions_N_per_m": 0.1, "outer_atoms_move_out_from_slab_middle_A": {"O": -0.52}}, "structure": {"cell": {"a": 6.193, "b": 8.011, "c": 12.637}, "sites": [["Na", "4a", 0.0813, 0.2315, 0.4873], ["N", "4a", 0.1362, 0.1451, 0.1568], ["H", "4a", -0.0011, 0.7203, 0.3418], ["H", "4a", 0.1267, 0.6001, 0.824], ["H", "4a", 0.1385, 0.077, 0.0876], ["H", "4a", 0.1407, 0.0665, 0.2215], ["H", "4a", 0.1601, 0.4724, 0.9133], ["H", "4a", 0.2066, 0.7675, 0.1981], ["H", "4a", 0.2324, 0.4066, 0.6527], ["H", "4a", 0.2339, 0.7746, 0.6578], ["S", "4a", 0.1235, 0.1071, 0.884], ["O", "4a", 0.0731, 0.5828, 0.6828], ["O", "4a", 0.1088, 0.2668, 0.9403], ["O", "4a", 0.1406, 0.9677, 0.9607], ["O", "4a", 0.1718, 0.592, 0.8977], ["O", "4a", 0.1833, 0.8939, 0.3133], ["O", "4a", 0.1955, 0.6985, 0.1347]], "relaxed_in": "r²SCAN+rVV10", "starting_structure": "a calculated one from the Materials Project", "slab": {"atoms": 204, "thickness_A": 18.6, "surface_cell": {"a": 8.01, "b": 12.64, "gamma": 90.0}}}, "ground_state": {"method": "r²SCAN+rVV10", "program": "dft", "energy_above_hull_meV_per_atom": 1, "magnetic_order": "none"}, "notes_on_the_results": {"notes": ["Another cut of this face, which the learned potential puts about as low or lower, wasn't calculated to the end or failed a check."]}, "run_times": {"this_property": ["The learned potential PET-OMat, first guess at the structure, which DFT may not use (68 atoms): 30 s on 4 vCPUs (AMD EPYC).", "The learned potential PET-OMat, screening and relaxations of candidate slabs, 6 runs: from 12 s (at most 128 atoms) to 19 min (at most 200 atoms, 4 faces) on 16 vCPUs, summing to 40 min.", "r²SCAN+rVV10 relaxation in a fixed cell, 9 runs (cell with vacuum): from 31 s (68 atoms, 6 k-points, 6 steps) to 3.0 min (204 atoms, 4 k-points, 18 steps) on 16 vCPUs, summing to 12 min.", "r²SCAN+rVV10 single point, 16 runs: from 10 s (68 atoms, 4 k-points, cell with vacuum) to 60 s (204 atoms, 6 k-points, cell with vacuum) on 16 vCPUs, summing to 6.8 min.", "r²SCAN+rVV10 single point with band energies, 6 runs: from 12 s (68 atoms, 18 k-points, bands at 1 k-point) to 3.1 min (204 atoms, 6 k-points, bands at 14 k-points, cell with vacuum) on 16 vCPUs, summing to 7.9 min.", "HSE06 single point with band energies (68 atoms, 12 k-points, bands at 1 k-point): 34 s on 16 vCPUs (AMD EPYC).", "HSE06 single point, 4 runs (cell with vacuum): from 25 s (68 atoms, 4 k-points) to 67 s (136 atoms, 2 k-points) on 16 vCPUs (AMD EPYC), summing to 2.9 min.", "Together these used 19 vCPU-hours.", "These runs were for 5 cuts of its faces together."]}}